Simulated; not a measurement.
{"formula": "K2MgO2", "space_group": "Ibam", "property": "refractive index and optical absorption", "method": {"name": "r²SCAN by independent particles, moved to HSE06's gap, without excitons, local fields, phonons or spin–orbit coupling", "program": "dft", "known_error": "In our tests on 54 crystals with direct gaps over 1.2 eV, it missed the refractive index measured below the gap by 3% on average, while Abbe numbers were about a quarter too high, and absorption near the edge was often only half the measured."}, "notes": ["The onsets rest on HSE06's gap, which is too narrow in such oxides, and leave out excitons, which lower a real edge and so take back some of that error: little of it in MgO, and more than all of it in cubic Li₂O.", "The remaining notes are on the crystal's structure and ground state.", "The gap in r²SCAN is typically 20 to 30% too narrow, by our tests."], "values": {"refractive_index_at_long_wavelengths": 1.64, "electronic_permittivity": 2.7, "refractive_index_at_589_nm": 1.67, "refractive_index_at_589_nm_by_polarisation": {"along a": 1.68, "along b": 1.65, "along c": 1.67}, "birefringence_at_long_wavelengths": 0.021, "birefringence_at_589_nm": 0.024, "abbe_number": 35, "onset_of_direct_absorption_at_1_per_μm_eV": 4.72, "onset_above_band_gap_eV": 0.48, "onset_of_direct_absorption_at_10_per_μm_eV": 5.42, "direct_absorption_at_589_nm_per_μm": 0, "efficiency_of_an_ideal_solar_cell_0.5_μm_thick_by_direct_absorption_percent": 0.0}, "structure": {"cell": {"a": 5.972, "b": 10.416, "c": 5.413}, "sites": [["K", "8j", 0.1266, 0.3454, 0], ["Mg", "4a", 0, 0, 0.25], ["O", "8j", 0.1807, 0.0946, 0]], "relaxed_in": "r²SCAN", "starting_structure": "a calculated one from the Materials Project"}, "ground_state": {"method": "r²SCAN", "program": "dft", "energy_above_hull_meV_per_atom": 11, "magnetic_order": "none"}, "notes_on_the_results": {"notes": ["Every transition is moved up by 0.87 eV, which makes the least direct gap 4.62 eV, as in HSE06. The band gap in HSE06 is 4.25 eV, and without phonons nothing is absorbed between the two.", "The transition across r²SCAN's least direct gap, at Γ, is forbidden or nearly so: its Kane energy 2|p|²/m is under 0.01 eV. The first transition at that point whose mean Kane energy is 1 eV or more lies 0.08 eV higher.", "Some polarisation reaches 1 per μm at 4.69 eV, and at 4.78 eV all of them do, a spread of 0.09 eV. By axis, it is first reached at 4.72 eV along a, 4.69 eV along b and 4.78 eV along c.", "Up to 12 eV, the mean ε₂, smoothed by 0.1 eV, has peaks of 3.3 at 7.4 eV and 2.6 at 9.1 eV.", "The remaining notes are on the crystal's structure and ground state.", "The crystal's relaxation began in space group Pbcn with 20 atoms in the primitive cell, and ended within 0.03 Å of the higher symmetry of space group Ibam."]}, "run_times": {"this_property": ["HSE06 single point with band energies (10 atoms, 32 k-points, bands at 3 k-points): 8 s on 16 vCPUs (AMD EPYC).", "r²SCAN single point with independent-particle optics (10 atoms, 5×5×5 k-mesh, 75 bands, k·p interpolation between the k-points): 53 s on 4 vCPUs (Intel Xeon).", "r²SCAN single point with independent-particle optics (10 atoms, 5×5×5 k-mesh, 1 k-point for the optics, 20 empty bands): 16 s on 4 vCPUs (Intel Xeon).", "Together these used 6.7 vCPU-minutes."]}}